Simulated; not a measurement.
{"series": "Planar faults in wurtzite InP", "what_changes": "the fault or slip", "about": "These values are gathered from the members' own records, and the series may have further members that aren't given here. A pair of members is compared in the methods that have both. The methods disagree on it if two put it in opposite orders, each by more than any stated margin, and it's otherwise too close to tell if one is within that margin. Signs are counted likewise. A percentage is null where the mean size is within the margin. Agreement between methods doesn't show that they're right.", "quantities": [{"quantity": "the fault's energy, in mJ/m²", "methods_and_checks": [{"for": ["I1 stacking fault on (0 0 0 1)", "I2 stacking fault on (0 0 0 1)", "I3 (T2) stacking fault on (0 0 0 1)", "extrinsic stacking fault on (0 0 0 1)", "inclusion of four cubically stacked layers on (0 0 0 1)"], "about": "r²SCAN relaxed a member in the DFT code, with plane waves and PAW, and any other functional is a single point on that structure, scaled to its own volume but for HSE06 and TASK. Against measured intrinsic, I2 and single Shockley faults in 20 semiconductors, the median error was 10% (6 mJ/m²) in r²SCAN, 11% in HSE06, 18% in PBEsol and 29% in LDA. r²SCAN missed by a factor of 1.7 to 4.6 in ZnO, where it was low, and in GaN, InN, BeO, ZnS and ZnSe, where it was high. Other stackings' energies weren't checked."}, {"for": ["inversion domain boundary of Holt's type on (1 0 -1 0)", "inversion domain boundary of the type IDB* on (1 0 -1 0)", "inversion domain boundary of the type IDB* on (1 1 -2 0)", "prismatic stacking fault on (1 1 -2 0), with a shift of 1/2[1 -1 0 1]"], "about": "r²SCAN relaxed a member in the DFT code, with plane waves and PAW, and any other functional is a single point on that structure, scaled to its own volume but for HSE06 and TASK. Boundaries of this sort haven't been checked against measurements."}], "members": [{"member": "I1 stacking fault on (0 0 0 1)", "r2SCAN": -11.2, "HSE06": -9.7, "PBEsol": -11.5, "LDA": -13.5}, {"member": "I2 stacking fault on (0 0 0 1)", "r2SCAN": -21.6, "HSE06": -18.7, "PBEsol": -21.9, "LDA": -25.6}, {"member": "I3 (T2) stacking fault on (0 0 0 1)", "r2SCAN": -22.5, "HSE06": -19.6, "PBEsol": -23.0, "LDA": -26.9}, {"member": "extrinsic stacking fault on (0 0 0 1)", "r2SCAN": -32.0, "HSE06": -27.6, "PBEsol": -32.3, "LDA": -37.7}, {"member": "inclusion of four cubically stacked layers on (0 0 0 1)", "r2SCAN": -42.2, "HSE06": -36.5, "PBEsol": -42.4, "LDA": -49.5}, {"member": "inversion domain boundary of Holt's type on (1 0 -1 0)", "r2SCAN": 471.0, "HSE06": 467.0, "PBEsol": 387.0, "LDA": 382.0}, {"member": "inversion domain boundary of the type IDB* on (1 0 -1 0)", "r2SCAN": 176.0, "HSE06": 166.0, "PBEsol": 169.0, "LDA": 186.0}, {"member": "inversion domain boundary of the type IDB* on (1 1 -2 0)", "r2SCAN": 207.0, "HSE06": 196.0, "PBEsol": 200.0, "LDA": 219.0}, {"member": "prismatic stacking fault on (1 1 -2 0), with a shift of 1/2[1 -1 0 1]", "r2SCAN": 403.0, "HSE06": 386.0, "PBEsol": 373.0, "LDA": 407.0}], "agreement": {"margin": 2.0, "all methods": {"on_each_member's_sign": {"agree": 9, "disagree": 0}, "on_each_pair's_order": {"agree": 34, "disagree": 1, "too_close_to_tell": 1}}, "HSE06 against r2SCAN": {"on_each_member's_sign": {"agree": 9, "disagree": 0}, "on_each_pair's_order": {"agree": 35, "disagree": 0, "too_close_to_tell": 1}, "mean_difference": -2.73, "mean_absolute_difference_as_percent_of_the_mean_size": 4.3, "mean_absolute_difference_in_changes_between_members_as_percent_of_their_mean_size": 4.2}, "PBEsol against r2SCAN": {"on_each_member's_sign": {"agree": 9, "disagree": 0}, "on_each_pair's_order": {"agree": 35, "disagree": 0, "too_close_to_tell": 1}, "mean_difference": -14.4, "mean_absolute_difference_as_percent_of_the_mean_size": 9.3, "mean_absolute_difference_in_changes_between_members_as_percent_of_their_mean_size": 11.1}, "LDA against r2SCAN": {"on_each_member's_sign": {"agree": 9, "disagree": 0}, "on_each_pair's_order": {"agree": 34, "disagree": 1, "too_close_to_tell": 1}, "mean_difference": -9.63, "mean_absolute_difference_as_percent_of_the_mean_size": 10.0, "mean_absolute_difference_in_changes_between_members_as_percent_of_their_mean_size": 11.9}}}, {"quantity": "the narrowing of the gap in the repeated cell, in eV", "methods_and_checks": ["Repeating the fault confines an edge that it doesn't bind, which lessens a narrowing or makes it negative. A lone fault has no such part. r²SCAN relaxed a member in the DFT code, with plane waves and PAW, and any other functional is a single point on that structure, scaled to its own volume but for HSE06 and TASK. Against 12 measured falls of an exciton's energy at stacking faults, HSE06's narrowing had a median error of 23% (0.03 eV). It was within 15% for six of seven faults in 4H-SiC and 78% too large for the (4,1) fault, and 31 to 52% too small in GaN, ZnO and GaAs. Other boundaries' levels weren't checked. Cells half as long again moved five narrowings by 0.02 eV (14%) on average, and more than doubled 3C-SiC's, which is polar."], "members": [{"member": "I1 stacking fault on (0 0 0 1)", "HSE06": 0.005, "r2SCAN": 0.006, "TASK": 0.008}, {"member": "I2 stacking fault on (0 0 0 1)", "HSE06": 0.013, "r2SCAN": 0.014, "TASK": 0.019}, {"member": "I3 (T2) stacking fault on (0 0 0 1)", "HSE06": 0.011, "r2SCAN": 0.011, "TASK": 0.015}, {"member": "extrinsic stacking fault on (0 0 0 1)", "HSE06": 0.02, "r2SCAN": 0.02, "TASK": 0.028}, {"member": "inclusion of four cubically stacked layers on (0 0 0 1)", "HSE06": 0.027, "r2SCAN": 0.027, "TASK": 0.037}, {"member": "inversion domain boundary of Holt's type on (1 0 -1 0)", "HSE06": 0.345, "r2SCAN": 0.336, "TASK": 0.485}, {"member": "inversion domain boundary of the type IDB* on (1 0 -1 0)", "HSE06": -0.033, "r2SCAN": -0.03, "TASK": -0.031}, {"member": "inversion domain boundary of the type IDB* on (1 1 -2 0)", "HSE06": -0.033, "r2SCAN": -0.031, "TASK": -0.034}, {"member": "prismatic stacking fault on (1 1 -2 0), with a shift of 1/2[1 -1 0 1]", "HSE06": 0.046, "r2SCAN": 0.048, "TASK": 0.061}], "agreement": {"margin": 0.01, "all methods": {"on_each_member's_sign": {"agree": 8, "disagree": 0, "too_close_to_tell": 1}, "on_each_pair's_order": {"agree": 29, "disagree": 0, "too_close_to_tell": 7}}, "r2SCAN against HSE06": {"on_each_member's_sign": {"agree": 8, "disagree": 0, "too_close_to_tell": 1}, "on_each_pair's_order": {"agree": 29, "disagree": 0, "too_close_to_tell": 7}, "mean_difference": 0.0, "mean_absolute_difference_as_percent_of_the_mean_size": 3.4, "mean_absolute_difference_in_changes_between_members_as_percent_of_their_mean_size": 3.3}, "TASK against HSE06": {"on_each_member's_sign": {"agree": 8, "disagree": 0, "too_close_to_tell": 1}, "on_each_pair's_order": {"agree": 29, "disagree": 0, "too_close_to_tell": 7}, "mean_difference": 0.0208, "mean_absolute_difference_as_percent_of_the_mean_size": 35.5, "mean_absolute_difference_in_changes_between_members_as_percent_of_their_mean_size": 34.5}}}]}